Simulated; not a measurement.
{"formula": "Sr2Mg3AlSn4", "space_group": "P-4m2", "property": "relaxed structure and formation energy", "method": {"name": "r²SCAN", "program": "dft", "known_error": "On alloys and other crystals with few anions or none in our tests, it missed measured formation enthalpies by 0.05 eV per atom and volumes by 1.5% on average. Its competing phases and elements may have used any of our builds. Put on one zero, their energies agreed within 0.13 meV per atom in nine of ten, but about one magnetic run in fifty ended in another state."}, "notes": ["A learned potential took the relaxation's first steps, and DFT finished it. No distortion of lower symmetry was looked for, except any that an order of spins or orbitals brings, so the crystal may be unstable against one.", "The values with spin–orbit coupling rest on a further run, with no atom moved. All the others leave it out.", "The hull is built from a list of measured and predicted phases of these elements, in the same method. Most of those were relaxed by a learned potential and then loosely by DFT, which in a few left the potential's cell as it was.", "The states at the Fermi level are averaged over about 0.1 eV.", "A label such as Mg1 counts that element's sites, in the structure's order.", "The formation energy is relative to fcc Sr (ferromagnetic in r²SCAN, unlike the real metal; the moments lower that metal by about 8 meV per Sr atom), hcp Mg, fcc Al and grey Sn.", "Our list of phases has no other structure of this formula, so none was compared.", "r²SCAN puts grey tin, the reference for Sn, about 0.1 eV per atom too far below white tin, the metal (against the real difference in Mehl et al., arXiv:2010.07168). So a metal's formation energy can be about 0.1 eV too high for each Sn atom, as our fit to measured intermetallics also finds, with a wide scatter. That changes its energy above the hull only where elemental Sn is a competing phase."], "values": {"formation_energy_eV_per_atom": -0.412, "energy_above_hull_meV_per_atom": 58, "cohesive_energy_eV_per_atom": 2.95, "band_gap_eV": 0.0, "states_at_fermi_level_per_eV_per_atom": 0.2, "unenhanced_sommerfeld_coefficient_mJ_per_K2_per_mol_of_atoms": 0.47, "density_g_per_cm3": 4.52, "volume_Å3_per_atom": 27.56, "magnetic_order": "none", "formation_energy_with_spin_orbit_eV_per_atom": -0.412, "band_gap_with_spin_orbit_eV": 0.0, "states_at_fermi_level_with_spin_orbit_per_eV_per_atom": 0.2, "dimensions_of_bonding": 3, "is_polar": false, "nearest_neighbours_Å": {"Mg–Sn": 2.77, "Al–Sn": 2.88, "Sr–Mg": 3.67}, "neighbours": {"Sr": "6 Mg (4 at 3.67 and 2 at 3.88 Å), 8 Sn (4 at 3.73 and 4 at 3.74 Å) and 2 Al at 3.88 Å", "Mg1": "4 Sn at 2.88 Å, 4 Al at 3.43 Å and 4 Sr at 3.88 Å", "Mg2": "5 Sn (1 at 2.77 and 4 at 2.87 Å) and 4 Sr at 3.67 Å", "Al": "4 Sn at 2.88 Å, 4 Mg at 3.43 Å and 4 Sr at 3.88 Å", "Sn1 and Sn2": "4 Mg at 2.87 Å, 4 Sn at 3.43 Å and 4 Sr at 3.73 Å [distorted cuboctahedron]", "Sn3": "3 Mg (1 at 2.77 and 2 at 2.88 Å), 2 Al at 2.88 Å and 4 Sr at 3.74 Å"}, "lowest_mixture_of_other_formulas": [{"formula": "SrMg2Sn2", "space_group": "I4/mmm", "share_of_atoms": 0.75, "formation_energy_eV_per_atom": -0.506, "structure_is_from": "OQMD"}, {"formula": "SrSn2", "space_group": "P6_3mc", "share_of_atoms": 0.15, "formation_energy_eV_per_atom": -0.604, "structure_is_by_analogy": true}, {"formula": "Al", "share_of_atoms": 0.1}], "energy_above_that_mixture_meV_per_atom": 58}, "structure": {"cell": {"a": 4.852, "c": 11.707}, "sites": [["Sr", "2g", 0, 0.5, 0.2585], ["Mg", "1a", 0, 0, 0], ["Mg", "2g", 0, 0.5, 0.6313], ["Al", "1b", 0.5, 0.5, 0], ["Sn", "1c", 0.5, 0.5, 0.5], ["Sn", "1d", 0, 0, 0.5], ["Sn", "2g", 0, 0.5, 0.868]], "relaxed_in": "r²SCAN", "before_relaxation": {"source": "a calculated one from the Alexandria database", "space_group": "P-4m2", "cell": {"a": 4.855, "c": 11.876}, "sites": [["Sr", "2g", 0, 0.5, 0.2495], ["Mg", "1a", 0, 0, 0], ["Mg", "2g", 0, 0.5, 0.6358], ["Al", "1b", 0.5, 0.5, 0], ["Sn", "1c", 0.5, 0.5, 0.5], ["Sn", "1d", 0, 0, 0.5], ["Sn", "2g", 0, 0.5, 0.8693]]}}, "notes_on_the_results": {"notes": ["No moments survive from a start with parallel spins."]}, "run_times": {"relaxation_and_ground_state": ["The learned potential PET-MAD, first guess at the structure, which DFT may not use (10 atoms): 15 s on 4 vCPUs (AMD EPYC).", "r²SCAN single point, 4 runs (10 atoms): from 9 s (150 k-points, light settings) to 18 s (150 k-points, spin-polarised, light settings) on 4 vCPUs (AMD EPYC), summing to 57 s.", "r²SCAN relaxation (10 atoms, 128 k-points, 4 steps): 22 s on 4 vCPUs (AMD EPYC).", "r²SCAN single point with band energies (10 atoms, 192 k-points, bands at 104 k-points): 16 s on 16 vCPUs (AMD EPYC).", "r²SCAN single point with density of states (10 atoms, 72 k-points, 576-point k-mesh for the density of states): 22 s on 4 vCPUs (AMD EPYC).", "r²SCAN+SOC single point with density of states (10 atoms, 72 k-points, 576-point k-mesh for the density of states): 27 s on 16 vCPUs (AMD EPYC).", "Together these used 19 vCPU-minutes."]}}